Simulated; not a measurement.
{"formula": "Sr6ScGa(BO3)6", "space_group": "R-3", "property": "Seebeck coefficient against doping and temperature", "of": {"carriers": "electrons"}, "method": {"name": "Boltzmann equation at a constant relaxation time, on HSE06's bands with spin–orbit coupling, as our own script fitted them to its levels and r²SCAN's", "program": "The DFT code and BoltzTraP2 26.3.1", "known_error": "In our only tests with gaps over 1 eV in r²SCAN, on three oxides and TiCoSb, whose gaps reach 2.2 eV, it fell short of all 14 measured coefficients, typically by a third."}, "notes": ["BoltzTraP2 interpolated the bands from 61 k-points that symmetry leaves distinct, and misses further points near the edges by about 2 meV.", "Each mass is that of one parabolic band with as many electrons and the same conductivity or Seebeck coefficient.", "The values without an axis are for grains of all orientations side by side.", "While one sign of carrier conducts, the coefficient depends on how the relaxation time changes with energy, and not on its length. The second set of values has scattering in proportion to the density of states, which in doped crystals missed measurements by more, nearly always falling short, and sometimes had the wrong sign.", "Doping only moves the Fermi level in the static crystal's bands, which is crude at 10²¹ per cm³. Phonon drag and polarons are left out, and whether the crystal can be so doped or so heated isn't calculated.", "The remaining notes are on the crystal's structure and ground state.", "The gap in r²SCAN is typically 20 to 30% too narrow, by our tests."], "caution": "Some of these results are doubtful; see the notes after them.", "values": {"net_doping_per_cm3": [1e+18, 1e+19, 1e+20, 1e+21], "seebeck_coefficient_microvolt_per_K": {"300 K": [-634, -438, -258, -126], "600 K": [-781, -583, -386, -200], "900 K": [-844, -646, -448, -256]}, "seebeck_coefficient_with_scattering_by_density_of_states_microvolt_per_K": {"300 K": [-514, -317, -132, 14], "600 K": [-694, -496, -301, -136], "900 K": [-816, -618, -423, -252]}, "seebeck_coefficient_by_axis_microvolt_per_K": {"a": {"300 K": [-638, -442, -262, -128], "600 K": [-780, -582, -385, -198], "900 K": [-841, -643, -445, -253]}, "c": {"300 K": [-624, -428, -248, -124], "600 K": [-784, -586, -389, -206], "900 K": [-851, -653, -456, -265]}}, "conductivity_over_relaxation_time_1e18_per_ohm_m_s": {"300 K": [0.0047, 0.046, 0.4, 2.1], "600 K": [0.0015, 0.015, 0.15, 1.2], "900 K": [0.0011, 0.011, 0.11, 0.98]}, "conductivity_over_relaxation_time_by_axis_1e18_per_ohm_m_s": {"a": {"300 K": [0.0051, 0.05, 0.43, 2.4], "600 K": [0.0017, 0.017, 0.16, 1.4], "900 K": [0.0012, 0.012, 0.11, 1.1]}, "c": {"300 K": [0.0041, 0.04, 0.33, 1.7], "600 K": [0.0013, 0.013, 0.12, 1.0], "900 K": [0.00092, 0.0092, 0.091, 0.84]}}, "fermi_level_above_the_conduction_band_bottom_eV": {"300 K": [-0.12, -0.06, 0.0, 0.06], "600 K": [-0.36, -0.24, -0.12, 0.01], "900 K": [-0.6, -0.42, -0.24, -0.05]}, "conductivity_mass_in_electron_masses": {"300 K": [6.0, 6.1, 7.1, 13], "600 K": [18, 18, 19, 23], "900 K": [26, 26, 26, 29]}, "seebeck_mass_in_electron_masses": {"300 K": [3.0, 3.0, 3.4, 4.8], "600 K": [4.6, 4.6, 4.7, 4.8], "900 K": [5.0, 5.0, 5.0, 5.1]}, "highest_power_factor_over_relaxation_time_1e10_W_per_m_K2_s": {"300 K": 3.6, "600 K": 5.0, "900 K": 6.4}, "doping_at_that_power_factor_per_cm3": {"300 K": 6e+20, "600 K": 1e+21, "900 K": 1e+21}, "seebeck_coefficient_at_that_power_factor_microvolt_per_K": {"300 K": -154, "600 K": -200, "900 K": -256}, "gap_of_these_bands_eV": 6.78}, "structure": {"cell": {"a": 12.069, "c": 9.051}, "sites": [["Sr", "18f", 0.0404, 0.4721, 0.3053], ["Sc", "3a", 0, 0, 0], ["Ga", "3b", 0, 0, 0.5], ["B", "18f", 0.0559, 0.1883, 0.2367], ["O", "18f", 0.0091, 0.264, 0.188], ["O", "18f", 0.0292, 0.8766, 0.1428], ["O", "18f", 0.0463, 0.157, 0.3853]], "relaxed_in": "r²SCAN", "starting_structure": "a calculated one from the Materials Cloud three-dimensional crystals database, as copied in the data set Massive Atomic Diversity"}, "ground_state": {"method": "r²SCAN", "program": "dft", "energy_above_hull_meV_per_atom": 0, "magnetic_order": "none"}, "notes_on_the_results": {"notes": ["The electrons are so heavy that they may hop rather than move in bands, which the calculation assumes.", "The bands are r²SCAN's, corrected by a fit to HSE06's own levels at 48 k-points. Near the edges the fit misses a point that is left out of it by about 19 meV, on average.", "The bands have a gap of 6.78 eV, against a gap of 5.36 eV in r²SCAN with spin–orbit coupling.", "Within 0.3 eV of their bottom, the conduction bands have minima at Γ (one valley), at Γ (one valley, 0.06 eV higher), at Γ (one valley, 0.09 eV higher) and at the zone-boundary point k = (0, 1, 0.5) (one valley, 0.26 eV higher). Here k is in the reciprocal axes of the conventional cell. Near the conduction band's bottom the fit misses one of HSE06's own levels by 49 meV, so a valley there may be only the fit's, and the electrons' masses and coefficients may be well off. Valleys with a barrier of under 15 meV between them count as one.", "The highest power factor is sought among the dopings of 10¹⁷ to 10²¹ per cm³ that give the coefficient the carriers' own sign, and leave the Fermi level within 0.5 eV of the gap. At 600 and 900 K it is still rising at one of those limits."]}, "run_times": {"this_property": ["r²SCAN+SOC single point with band energies, 4 runs (32 atoms, 3×3×3 k-mesh): from 23 s (bands at 6 k-points) to 64 s (bands at 61 k-points) on 16 vCPUs (AMD EPYC), summing to 2.9 min.", "Gaussian-process model of a hybrid's correction to the bands, 4 runs: 1 to 2 s each on 4 vCPUs (AMD EPYC), summing to 7 s.", "HSE06+SOC single point with band energies, 7 runs (32 atoms, 3×3×3 k-mesh, bands at 6 k-points, light settings): 4.1 to 5.1 min each on 16 vCPUs (AMD EPYC), summing to 32 min.", "BoltzTraP2, band interpolation and Boltzmann transport (32 atoms, 23 bands, 61 irreducible k-points): 7 s on 4 vCPUs (AMD EPYC).", "BoltzTraP2, band interpolation and search for valleys (32 atoms, 23 bands, 61 irreducible k-points): 2 s on 4 vCPUs (AMD EPYC).", "Together these used 9.3 vCPU-hours."]}}